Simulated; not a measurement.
{"formula": "K2MgCr2O8·2H2O", "space_group": "P-1", "property": "orbital make-up of the electronic states", "method": {"name": "r²SCAN, with Löwdin's projections of the states", "program": "our DFT code", "known_error": "In our tests on 61 crystals, our DFT code and VASP agreed within 0.05 eV on a centre and 1 point on a share nine times in ten, but another choice of orbitals often changes a share by 10 to 60% of itself, and typically moves a centre by 0.1 eV, or by 0.3 for an early metal's d and 0.7 for a metal's p."}, "notes": ["Our DFT code projects the states on free atoms' orbitals, made orthogonal by Löwdin's method, and our own script averages over energy, so counts and shares are approximate.", "A shell's centre is the mean energy of the middle 80% of its filled states, over all its element's atoms, and its marks are the means around their 10% and 90% points. Its count includes its share of the bonds, so a formally empty shell has one too.", "What a shell has below the lowest energy that is counted, as in the 2s bands of N, O and F, is left out, so its count can be short.", "Energies are from the valence-band top, and states are counted down to −12 eV, or −17 for K 3p. A shell may have gaps between its marks, so its centre is a mean and needn't be a level. Weight in a distant band can pull a mark far out, and the centre too.", "The shares of the highest filled and the lowest empty state are means over any states that are degenerate with them. Those within 0.3 eV can differ, since a flatter band nearby can outweigh that state.", "The rest of the states lies in shells that aren't named, such as most elements' outer s, or in no orbital, as between the atoms. Most metals' empty p shells aren't projected on, so their neighbours' counts and shares take in part of that weight.", "The remaining notes are on the crystal's structure and ground state.", "In a chromate or an alkali metal's vanadate, the gap in r²SCAN can be too wide, as four were by 15 to 23% in our tests."], "values": {"filled_shells": {"K 3p": {"electrons_per_atom": 6.0, "centre_eV": -10.68, "lower_mark_eV": -10.7, "upper_mark_eV": -10.6}, "Cr 3d": {"electrons_per_atom": 3.9, "centre_eV": -3.38, "lower_mark_eV": -3.9, "upper_mark_eV": -2.9}, "O 2p": {"electrons_per_atom": 4.9, "centre_eV": -2.07, "lower_mark_eV": -5.0, "upper_mark_eV": -0.3}, "H 1s": {"electrons_per_atom": 0.3, "centre_eV": -6.78, "lower_mark_eV": -7.2, "upper_mark_eV": -4.2}}, "shares_within_0.3_eV_of_the_valence_band_top_percent": {"O 2p": 99, "the rest": 1}, "shares_within_0.3_eV_of_the_conduction_band_bottom_percent": {"Cr 3d": 53, "O 2p": 40, "H 1s": 1, "the rest": 6}, "shares_of_the_highest_filled_state_percent": {"O 2p": 99, "the rest": 1}, "shares_of_the_lowest_empty_state_percent": {"Cr 3d": 53, "O 2p": 34, "H 1s": 2, "the rest": 11}}, "structure": {"cell": {"a": 5.648, "b": 6.416, "c": 7.514, "alpha": 110.78, "beta": 95.21, "gamma": 109.91}, "sites": [["K", "2i", 0.3413, 0.7039, 0.2399], ["Mg", "1a", 0, 0, 0], ["Cr", "2i", 0.3304, 0.6608, 0.7643], ["O", "2i", 0.0462, 0.9867, 0.2695], ["O", "2i", 0.1166, 0.7104, 0.893], ["O", "2i", 0.228, 0.366, 0.6302], ["O", "2i", 0.3652, 0.8064, 0.6268], ["O", "2i", 0.3889, 0.2511, 0.0832], ["H", "2i", 0.0741, 0.1404, 0.6994], ["H", "2i", 0.1108, 0.1375, 0.3896]], "relaxed_in": "r²SCAN", "starting_structure": "a measured one from the Crystallography Open Database"}, "ground_state": {"method": "r²SCAN", "program": "our DFT code", "energy_above_hull_meV_per_atom": 0, "magnetic_order": "none"}, "notes_on_the_results": {"notes": ["The highest energy at which K 3p holds most of the states is −10.60 eV, and the next band begins 3.40 eV above that."]}, "run_times": {"this_property": ["Our DFT code, r²SCAN single point with density of states (19 atoms, 100 k-points, 880-point k-mesh for the density of states): 30 s on 16 vCPUs (AMD EPYC)."]}}